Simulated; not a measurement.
{"material": "HfO2 with Gd on 6.25% of the cation sites and compensating vacancies on 1.56% of the O sites, as a (001) film at +1% biaxial strain", "wanted": "its permittivity, stiffness and piezoelectric constants", "series": ["Fluorite oxides with 2 Gd on cation sites and 1 anion vacancy, in a cell of 32 formula units, as a (001) film at +1% strain: the host changes", "HfO2 with 2 X on cation sites and 1 anion vacancy, in a cell of 32 formula units, as a (001) film at +1% strain: the element X changes", "HfO2 with 2 Gd on cation sites and 1 anion vacancy, in a cell of 32 formula units, as a (001) film: the strain changes"], "method": "Plane-wave PAW DFT in our DFT code, at 0 K, in a neutral periodic cell of 32 formula units, Hf30Gd2O63, with a smooth cutoff centred at 570 eV (510 in HSE06). Structures were searched with the learned potential PET-MAD, and relaxed on the forces of r²SCAN+rVV10. The cations are in one fixed quasi-random arrangement. Vacancies and guest anions are on the lowest sites that a search of each stress-free phase found. The search for the tetragonal phase leans against forms in which Hf and Zr lose their eighth bond, so such a form can lie lower. The film is a bulk cell with no surfaces, whose plane is held at this strain from the same composition's stress-free polar phase (positive is tensile). It can stretch and shear out of that plane. The other phases are clamped to that plane, each in the lowest of the orientations that fit it best. One that wasn't found may last in an orientation that fits less well. The 4f shell of Gd is held in the core. Values in r²SCAN, PBEsol and LDA are each relaxed again in that functional, on its own lattice. Gaps are between the last filled and the first empty level on four k-points that include Γ, after a search for lower electronic states, and HSE06's are on the r²SCAN+rVV10 structures. Optical permittivities and Born charges are by perturbation theory, on k-points that our DFT code refines. The ions' harmonic response, the stiffness and the Berry phases are by finite differences on the k-point (¼, ¼, ¼).", "definitions": "Permittivities are relative and at fixed strain, stiffnesses are at fixed field, and piezoelectric constants are the proper ones. All are those of one domain, with no part from moving walls, hopping defects or a change of phase. Axes 1, 2 and 3 are x, y and z, which lie along or near each cell's a, b and c. In the polar phase a is the long axis, and c points along the polarisation as counted from the fluorite structure. The tetragonal phase has a cell like the fluorite's, and its fourfold axis is that of its largest shift, which is usually a. d33f is along the normal of the film, with the plane across it clamped. A mean is a third of the trace. Stiffnesses are the slopes of the stress in the strained state, and C13 is that of σ3. The effective polar frequency is that at which one vibration with all the Born charges' strength would give the ions' part of the permittivity. The shifts are means along axis 3, for a field or a strain along it, and linearity is tested only there. Coordinations are Hoppe's effective ones.", "known_errors": ["Mean errors of r²SCAN+rVV10 against measurements at room temperature, with marks that were set beforehand: monoclinic and polar fluorites' static permittivity, 17% on 4 values (mark 25%); bulk yttria-stabilised zirconia's static permittivity, 21% on 4 values (mark 20%) and 44% on 1 change with doping, which misses; doped tetragonal and cubic films' static permittivity, 41% on 6 values (mark 25%), which misses; yttria-stabilised zirconia's optical permittivity, 9% on 1 value (mark 10%).", "For HfO2 and its alloys alone, the sizes were off by these amounts: static permittivity −31 to +145% (8 values).", "For ZrO2 and its alloys alone, the sizes were off by these amounts: static permittivity −11 to +27% (6 values); optical permittivity +9% (1 value).", "Laboratories differ by up to about half on these permittivities. Stiffnesses, piezoelectric constants, strained films and uncompensated vacancies weren't checked against measurements.", "Against denser k-meshes, in one or two doped cells, the semilocal permittivities, stiffnesses and e33 moved by 0.2% at most, and the shears' e by under 2%, but the one k-point splits tetragonal HfO2's two equal principal values by up to 6%.", "In 16 polar cells VASP, along our DFT code's patterns of shifts, differed on average by 2.9% in the ions' part of ε33, 3.7% in e33 and 0.6% in C33.", "In 3 doped hafnias, the standard deviation between two or three quasi-random arrangements was 0 to 2% in the monoclinic phase's mean static permittivity, 1 to 5% in the polar one's, 18 to 39% in the tetragonal one's and 7 to 43% in e33.", "In 5 doped zirconias, the standard deviation between two or three quasi-random arrangements was 0 to 1% in the monoclinic phase's mean static permittivity, 1 to 10% in the polar one's, 2 to 7% in the tetragonal one's and 3 to 32% in e33."], "doubts": ["Some of these results are doubtful; see the notes after them."], "phases": {"polar orthorhombic (Pca2₁)": {"mean_static_permittivity": {"r²SCAN+rVV10": 22.2, "r²SCAN": 23.1, "PBEsol": 23.6, "LDA": 22.2}, "static_permittivity_normal_to_the_film": {"r²SCAN+rVV10": 23.1, "r²SCAN": 24.1, "PBEsol": 24.1, "LDA": 22.5}, "static_permittivity_11_22_33": {"r²SCAN+rVV10": [19.5, 24.0, 23.1], "r²SCAN": [20.0, 25.2, 24.1], "PBEsol": [20.8, 26.0, 24.1], "LDA": [19.8, 24.4, 22.5]}, "mean_optical_permittivity": {"r²SCAN+rVV10": 4.68, "r²SCAN": 4.65, "PBEsol": 5.08, "LDA": 5.1}, "e33_C_per_m2": {"r²SCAN+rVV10": -1.69, "r²SCAN": -1.62, "PBEsol": -1.6, "LDA": -1.7}, "e31_C_per_m2": {"r²SCAN+rVV10": -1.96, "r²SCAN": -2.38, "PBEsol": -1.91, "LDA": -1.48}, "e32_C_per_m2": {"r²SCAN+rVV10": -1.54, "r²SCAN": -1.6, "PBEsol": -1.48, "LDA": -1.4}, "e15_C_per_m2": {"r²SCAN+rVV10": -0.36, "r²SCAN": -0.46, "PBEsol": -0.36, "LDA": -0.24}, "e24_C_per_m2": {"r²SCAN+rVV10": 0.52, "r²SCAN": 0.48, "PBEsol": 0.56, "LDA": 0.61}, "d33f_pm_per_V": {"r²SCAN+rVV10": -4.61, "r²SCAN": -4.39, "PBEsol": -4.54, "LDA": -4.67}, "C11_C22_C33_GPa": {"r²SCAN+rVV10": [334, 382, 370], "r²SCAN": [298, 378, 371], "PBEsol": [319, 366, 355], "LDA": [366, 386, 367]}, "C23_C13_C12_GPa": {"r²SCAN+rVV10": [119, 99, 121], "r²SCAN": [117, 86, 106], "PBEsol": [117, 99, 118], "LDA": [126, 118, 140]}, "C44_C55_C66_GPa": {"r²SCAN+rVV10": [89, 78, 114], "r²SCAN": [87, 70, 108], "PBEsol": [83, 72, 108], "LDA": [88, 83, 118]}, "gap_eV": {"r²SCAN+rVV10": 3.8, "r²SCAN": 3.89, "PBEsol": 3.4, "LDA": 3.36, "HSE06": 4.91}, "lattice_constants_A": {"r²SCAN+rVV10": [5.303, 5.087, 5.046], "r²SCAN": [5.32, 5.1, 5.063], "PBEsol": [5.299, 5.086, 5.043], "LDA": [5.251, 5.046, 4.996]}, "what_explains_them_in_r²SCAN+rVV10": {"angles_deg": [89.7, 90.0, 90.0], "volume_per_cation_site_A3": 34.03, "density_g_per_cm3": 10.182, "by_element": {"Gd": {"coordination": 6.4, "bond_A": 2.299, "bader_charge_e": 2.2, "mean_born_charge_e": 4.01, "shift_against_O_pm_per_MV_per_cm": 0.96, "shift_against_O_pm_per_percent_of_strain": -2.04}, "Hf": {"coordination": 6.6, "bond_A": 2.136, "bader_charge_e": 2.73, "mean_born_charge_e": 5.17, "shift_against_O_pm_per_MV_per_cm": 0.77, "shift_against_O_pm_per_percent_of_strain": -1.15}, "O": {"coordination": 3.4, "bond_A": 2.141, "bader_charge_e": -1.37, "mean_born_charge_e": -2.59}}, "mean_stress_in_the_plane_GPa": 4.4, "anions'_mean_polar_shift_A": 0.265, "vacancies'_and_guest_anions'_sites": [{"what": "anion vacancy", "bonded_sites": ["Gd", "Hf", "Hf"], "nearest_dopant_A": 2.0}], "effective_polar_frequency_per_cm": 292, "ions'_part_of_the_permittivity_33": {"linear": 18.4, "between fields of ±1 MV/cm": 18.4}, "with_the_ions_clamped": {"e33_C_per_m2": 0.56, "C33_GPa": 432}, "ions'_part_of_e33_C_per_m2": {"linear": -2.25, "between strains of ±0.5%": -2.25}}}, "tetragonal (P4₂/nmc)": {"orientation": "It has its fourfold axis in the film's plane.", "mean_static_permittivity": {"r²SCAN+rVV10": 17.4, "r²SCAN": 17.3, "PBEsol": 17.4, "LDA": 17.0}, "static_permittivity_normal_to_the_film": {"r²SCAN+rVV10": 20.0, "r²SCAN": 19.6, "PBEsol": 19.7, "LDA": 19.1}, "static_permittivity's_principal_values": {"r²SCAN+rVV10": [13.8, 18.2, 20.3], "r²SCAN": [13.5, 18.1, 20.2], "PBEsol": [13.9, 18.3, 20.2], "LDA": [13.9, 17.7, 19.4]}, "mean_optical_permittivity": {"r²SCAN+rVV10": 4.49, "r²SCAN": 4.46, "PBEsol": 4.84, "LDA": 4.88}, "gap_eV": {"r²SCAN+rVV10": 4.72, "r²SCAN": 4.81, "PBEsol": 4.23, "LDA": 4.16, "HSE06": 5.87}, "lattice_constants_A": {"r²SCAN+rVV10": [5.303, 5.087, 5.161], "r²SCAN": [5.32, 5.1, 5.184], "PBEsol": [5.299, 5.086, 5.173], "LDA": [5.251, 5.046, 5.122]}, "share_of_Hf_and_Zr_with_eight_bonds_of_those_that_vacancies_allow": {"r²SCAN+rVV10": 0.0, "r²SCAN": 0.0, "PBEsol": 0.0, "LDA": 0.0}, "what_explains_them_in_r²SCAN+rVV10": {"angles_deg": [90.2, 81.7, 90.0], "volume_per_cation_site_A3": 34.44, "density_g_per_cm3": 10.061, "by_element": {"Gd": {"coordination": 6.9, "bond_A": 2.303, "bader_charge_e": 2.21, "mean_born_charge_e": 3.96, "shift_against_O_pm_per_MV_per_cm": 0.9}, "Hf": {"coordination": 6.4, "bond_A": 2.109, "bader_charge_e": 2.72, "mean_born_charge_e": 5.05, "shift_against_O_pm_per_MV_per_cm": 0.61}, "O": {"coordination": 3.3, "bond_A": 2.117, "bader_charge_e": -1.36, "mean_born_charge_e": -2.53}}, "mean_stress_in_the_plane_GPa": -3.3, "anions'_mean_tetragonal_shift_along_a_b_c_A": [0.36, 0.01, 0.01], "vacancies'_and_guest_anions'_sites": [{"what": "anion vacancy", "bonded_sites": ["Hf", "Hf", "Hf"], "nearest_dopant_A": 4.1}], "effective_polar_frequency_per_cm": 332, "ions'_part_of_the_permittivity_33": {"linear": 15.4, "between fields of ±1 MV/cm": 15.4}}}, "monoclinic (P2₁/c)": {"orientation": "It has its long axis (when stress-free) along the film's normal and its twofold axis in the film's plane.", "mean_static_permittivity": {"r²SCAN+rVV10": 17.6, "r²SCAN": 18.1, "PBEsol": 18.6, "LDA": 17.7}, "static_permittivity_normal_to_the_film": {"r²SCAN+rVV10": 15.0, "r²SCAN": 15.5, "PBEsol": 15.7, "LDA": 14.9}, "static_permittivity's_principal_values": {"r²SCAN+rVV10": [14.6, 18.9, 19.4], "r²SCAN": [15.1, 19.4, 19.9], "PBEsol": [15.4, 19.9, 20.4], "LDA": [14.6, 18.9, 19.6]}, "mean_optical_permittivity": {"r²SCAN+rVV10": 4.54, "r²SCAN": 4.51, "PBEsol": 4.9, "LDA": 4.93}, "gap_eV": {"r²SCAN+rVV10": 4.33, "r²SCAN": 4.42, "PBEsol": 3.89, "LDA": 3.81, "HSE06": 5.47}, "lattice_constants_A": {"r²SCAN+rVV10": [5.303, 5.087, 5.244], "r²SCAN": [5.32, 5.1, 5.272], "PBEsol": [5.299, 5.086, 5.254], "LDA": [5.251, 5.046, 5.204]}, "what_explains_them_in_r²SCAN+rVV10": {"angles_deg": [98.8, 90.1, 90.0], "volume_per_cation_site_A3": 34.95, "density_g_per_cm3": 9.915, "by_element": {"Gd": {"coordination": 6.8, "bond_A": 2.297, "bader_charge_e": 2.2, "mean_born_charge_e": 3.93, "shift_against_O_pm_per_MV_per_cm": 0.43}, "Hf": {"coordination": 6.6, "bond_A": 2.13, "bader_charge_e": 2.72, "mean_born_charge_e": 5.1, "shift_against_O_pm_per_MV_per_cm": 0.43}, "O": {"coordination": 3.4, "bond_A": 2.136, "bader_charge_e": -1.36, "mean_born_charge_e": -2.55}}, "mean_stress_in_the_plane_GPa": 2.9, "vacancies'_and_guest_anions'_sites": [{"what": "anion vacancy", "bonded_sites": ["Hf", "Hf", "Hf"], "nearest_dopant_A": 3.5}], "effective_polar_frequency_per_cm": 333, "ions'_part_of_the_permittivity_33": {"linear": 10.6, "between fields of ±1 MV/cm": 10.6}}}}, "changes": {"from": "HfO2 with Gd on 6.25% of the cation sites and compensating vacancies on 1.56% of the O sites, as a (001) film at 0% biaxial strain", "the polar phase's static permittivity normal to the film": {"r²SCAN+rVV10": 0.8, "r²SCAN": 1.1, "PBEsol": 0.8, "LDA": 0.5, "methods_agree_on_the_sign": "yes"}, "the polar phase's e33, in C/m²": {"r²SCAN+rVV10": -0.27, "r²SCAN": -0.34, "PBEsol": -0.28, "LDA": -0.23, "methods_agree_on_the_sign": "yes"}, "the polar phase's d33 with its plane clamped, in pm/V": {"r²SCAN+rVV10": -0.91, "r²SCAN": -1.07, "PBEsol": -0.96, "LDA": -0.82, "methods_agree_on_the_sign": "yes"}, "the tetragonal phase's static permittivity normal to the film, with its fourfold axis in the film's plane": {"r²SCAN+rVV10": -10.3, "r²SCAN": -11.0, "PBEsol": -13.2, "LDA": -13.2, "methods_agree_on_the_sign": "yes", "note": "In at least one method the other case's tetragonal cell is far from its pure phase."}, "the monoclinic phase's static permittivity normal to the film, with its long axis (when stress-free) along the film's normal and its twofold axis in the film's plane": {"r²SCAN+rVV10": 0.3, "r²SCAN": 0.4, "PBEsol": 0.3, "LDA": 0.3, "methods_agree_on_the_sign": "yes"}}, "r²SCAN+rVV10_structure_of_the_polar_phase": {"cell_A": [[10.607, 0.0, 0.0], [0.0, 10.173, 0.0], [0.001, 0.05, 10.091]], "fractional_positions": {"Gd": "0.9897 0.9963 0.9976; 0.7631 0.4907 0.7455", "Hf": "0.9849 0.9912 0.5008; 0.0190 0.7544 0.7479; 0.0193 0.7569 0.2490; 0.9856 0.4906 0.9997; 0.9841 0.4915 0.4967; 0.0152 0.2583 0.7500; 0.0171 0.2613 0.2516; 0.7663 0.9879 0.7453; 0.7675 0.9958 0.2548; 0.7398 0.7689 0.0194; 0.7357 0.7600 0.4970; 0.7661 0.4916 0.2488; 0.7331 0.2569 0.0009; 0.7335 0.2552 0.4978; 0.4836 0.9919 0.9981; 0.4825 0.9940 0.4969; 0.4986 0.7640 0.7421; 0.5148 0.7580 0.2489; 0.4856 0.4901 0.0041; 0.4868 0.4877 0.5039; 0.5150 0.2538 0.7508; 0.5160 0.2582 0.2500; 0.2603 0.9925 0.7501; 0.2664 0.9922 0.2485; 0.2354 0.7551 0.9990; 0.2328 0.7573 0.4977; 0.2674 0.4876 0.7500; 0.2684 0.4917 0.2528; 0.2332 0.2617 0.0043; 0.2333 0.2568 0.5000", "O": "0.8538 0.8448 0.8712; 0.8858 0.8531 0.6249; 0.8667 0.8581 0.3779; 0.8783 0.8502 0.1343; 0.9387 0.5925 0.8231; 0.8252 0.5952 0.5546; 0.9360 0.5880 0.3121; 0.8121 0.5881 0.0586; 0.8724 0.3432 0.8794; 0.8863 0.3531 0.6212; 0.8636 0.3574 0.3750; 0.8853 0.3612 0.1281; 0.9285 0.0871 0.7983; 0.8121 0.0837 0.5624; 0.9343 0.0925 0.3211; 0.8096 0.0957 0.0804; 0.6121 0.8602 0.8768; 0.6300 0.8890 0.6261; 0.6127 0.8909 0.3765; 0.6333 0.9007 0.1284; 0.5839 0.6450 0.5962; 0.6848 0.6619 0.3187; 0.5728 0.6570 0.0721; 0.6099 0.3854 0.8787; 0.6280 0.3790 0.6195; 0.6162 0.3954 0.3733; 0.6352 0.3917 0.1261; 0.6779 0.1470 0.8272; 0.5667 0.1523 0.5730; 0.6795 0.1593 0.3228; 0.5615 0.1598 0.0714; 0.3615 0.8572 0.8721; 0.3801 0.8583 0.6198; 0.3634 0.8561 0.3717; 0.3894 0.8565 0.1215; 0.4480 0.5915 0.8264; 0.3268 0.5959 0.5770; 0.4359 0.5931 0.3276; 0.3220 0.5919 0.0754; 0.3649 0.3569 0.8762; 0.3846 0.3549 0.6266; 0.3673 0.3573 0.3781; 0.3839 0.3560 0.1279; 0.4317 0.0853 0.8184; 0.3160 0.0914 0.5717; 0.4327 0.0912 0.3208; 0.3172 0.0888 0.0686; 0.1207 0.8819 0.8672; 0.1349 0.8932 0.6209; 0.1143 0.8929 0.3744; 0.1438 0.8848 0.1287; 0.1899 0.6530 0.8207; 0.0721 0.6559 0.5705; 0.1839 0.6568 0.3231; 0.0665 0.6603 0.0687; 0.1176 0.3924 0.8764; 0.1370 0.3929 0.6267; 0.1172 0.3932 0.3763; 0.1373 0.4029 0.1274; 0.1777 0.1540 0.8284; 0.0674 0.1597 0.5690; 0.1851 0.1591 0.3219; 0.0721 0.1749 0.0790"}}, "notes_on_the_results": {"doubts": ["In every method the tetragonal cell has distorted with the cell's own period, and only 0% of the Hf and Zr that could have eight bonds keep them. That can halve its permittivity."]}, "run_times": ["one phase's search with PET-MAD, and its r²SCAN+rVV10 relaxations in our DFT code, 3 runs (95 atoms): 1,047 to 1,539 s each on 4 vCPUs (AMD EPYC).", "one phase's search with PET-MAD, and its r²SCAN+rVV10 relaxations in our DFT code, 3 runs (95 atoms): 1,189 to 1,769 s each on 8 vCPUs (AMD EPYC).", "one phase's r²SCAN+rVV10 relaxations in our DFT code as a clamped film, with starts and steps from PET-MAD, 3 runs (95 atoms): 147 to 584 s each on 8 vCPUs (Intel Xeon).", "r²SCAN+rVV10 relaxations and responses to fields and strains, for 3 phases, in our DFT code (95 atoms): 5,693 s on 16 vCPUs (Intel Xeon).", "the phases relaxed again in r²SCAN, in our DFT code, with steps from PET-MAD (95 atoms): 252 s on 8 vCPUs (Intel Xeon).", "r²SCAN relaxations and responses to fields and strains, for 3 phases, in our DFT code (95 atoms): 3,137 s on 16 vCPUs (Intel Xeon).", "the phases relaxed again in PBEsol, in our DFT code, with steps from PET-MAD (95 atoms): 356 s on 8 vCPUs (Intel Xeon).", "PBEsol relaxations and responses to fields and strains, for 3 phases, in our DFT code (95 atoms): 1,673 s on 16 vCPUs (Intel Xeon).", "the phases relaxed again in LDA, in our DFT code, with steps from PET-MAD (95 atoms): 519 s on 8 vCPUs (Intel Xeon).", "LDA relaxations and responses to fields and strains, for 3 phases, in our DFT code (95 atoms): 3,400 s on 16 vCPUs (AMD EPYC 9755).", "HSE06 single points in our DFT code, with a search for lower electronic states (95 atoms): 1,123 s on 16 vCPUs (AMD EPYC)."]}